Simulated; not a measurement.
{"formula": "Y2Zn4Al3", "space_group": "Cmce", "property": "plasma frequency and Fermi velocity", "method": {"name": "r²SCAN", "program": "The DFT code and BoltzTraP2 26.3.1", "known_error": "In our tests on 28 metals, its plasma frequencies missed the measured ones by 13% in the median and were mostly too high, most of all in the magnets Fe and FeSn, at 1.7 and 2.6 times the measured."}, "notes": ["BoltzTraP2 interpolated the bands from 1994 irreducible k-points. The sums over the Fermi surface are at 300 K, without spin–orbit coupling. The plasma frequency is Drude's, unscreened. All electrons are taken to have one mean free path λ, which isn't calculated. Correlations that make electrons heavier are left out."], "values": {"plasma_frequency_eV": 3.69, "rms_fermi_velocity_1e5_m_per_s": 4.56, "resistivity_times_mean_free_path_1e-16_ohm_m2": 17.9, "lowest_plasma_frequency_eV": 2.75, "highest_plasma_frequency_eV": 4.52, "resistivity_times_mean_free_path_along_best_axis_1e-16_ohm_m2": 12.5, "resistivity_times_mean_free_path_along_worst_axis_1e-16_ohm_m2": 30.5}, "structure": {"cell": {"a": 5.721, "b": 15.257, "c": 7.584}, "sites": [["Y", "8f", 0, 0.1049, 0.4013], ["Zn", "8e", 0.25, 0.4346, 0.25], ["Zn", "8f", 0, 0.1731, 0.0155], ["Al", "4a", 0, 0, 0], ["Al", "8e", 0.25, 0.2674, 0.25]], "relaxed_in": "r²SCAN", "starting_structure": "a calculated one from the Alexandria database"}, "ground_state": {"method": "r²SCAN", "program": "dft", "energy_above_hull_meV_per_atom": 94, "magnetic_order": "none"}, "notes_on_the_results": {"notes": ["The plasma frequency is 4.52 eV along a, 3.58 along c and 2.75 along b, with a root mean square of 3.69. On their own k-mesh, these sums have 0.46 states per eV and atom at the Fermi level.", "The resistivity times λ is 12.5 × 10⁻¹⁶ Ω m² along a, 18.2 along c and 30.5 along b, with a harmonic mean of 17.9."]}, "run_times": {"this_property": ["r²SCAN single point with band energies, 10 runs (18 atoms, 144 k-points): from 16 s (bands at 50 k-points) to 68 s (bands at 770 k-points) on 16 vCPUs (Intel Xeon), summing to 6.3 min.", "BoltzTraP2, band interpolation and Boltzmann transport, 5 runs (18 atoms, 9 bands): from 2 s (50 irreducible k-points) to 20 s (1,994 irreducible k-points) on 4 vCPUs (AMD EPYC), summing to 33 s.", "Together these used 1.7 vCPU-hours."]}}